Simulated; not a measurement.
{"material": "SrVO₃ on AlAs(001)", "family": "metallic compounds on III–V and II–VI semiconductors", "design": {"semiconductor": "AlAs", "face": "(001)", "contact": "SrVO3"}, "name": "SrVO₃ on AlAs(001)", "semiconductor": "AlAs", "semiconductor_face": "(001)", "contact": "SrVO3", "contact_structure": "relaxed from COD 1512117", "contact_space_group": "Pm-3m", "spin": "none, so any magnetic order is left out", "terminating_element": null, "segregated_element": null, "method": "Periodic cells of alternating semiconductor and contact, each with two interfaces and its own orientation of the contact, which takes the strain. The learned potential PET-MAD chose each cell's endings and arrangement. Our DFT code then relaxed all but the semiconductor's middle in r²SCAN (PAW, 480 eV). A barrier joins r²SCAN's Fermi level to the bulk's HSE06 band edges through the electrostatic potential in that middle, with spin–orbit coupling in the valence edge. It and the interface energy are means of the cell's two interfaces. The interface energy is against the bulk semiconductor and the strained contact, whose strain energy is the learned potential's, at the chemical potentials given, which are in the middle of any range that is left free, and against the pure element for any added atoms. That with no reservoir has each cell at the potentials that favour it least, of those that the two crystals allow. A relaxation has settled once its forces are under 0.12 eV/Å and the next step promises under 0.03 eV, or once they are under 0.35 eV/Å and two steps have gained under 0.03 eV.", "check_against_measurements": {"summary": "This method failed its comparison with measurements on such contacts. Against 47 published barriers of cleanly laid contacts on III–V crystals, nearly all pure metals and two on an antimony-covered face, it was 0.30 eV off (root mean square), and 0.19 eV too low on average. The difference between two contacts on one crystal was 0.22 eV off, which is worse than the 0.17 eV of predicting none, though the difference between two semiconductors under one metal did beat that. These compounds, the ordered alloys and interface energies are unchecked. So these values are this method's, and aren't known to be a real contact's.", "properties": {}}, "notes": ["arsenic's chemical potential is against its layers as r²SCAN relaxed them, which lie much further apart than in grey arsenic", "every interface is clean and at 0 K; the search lets the outer 3 to 4 Å of each crystal mix, which for a reactive metal can take up most or all of the contact, as that may be only 11 Å thick", "the search is short and can miss the lowest arrangement, and the barriers have no image lowering or band bending", "the k-mesh is shifted to leave out the zone's centre, so states at a band's very edge aren't sampled; a negative barrier means that the Fermi level lies in the band, and its size is rough", "VASP supplied the band edges' small steps from the k-mesh to the true extrema, and the spin–orbit shift"], "caution": "Some of these results are doubtful; see the notes after them.", "electron_barrier_eV": 1.43, "hole_barrier_eV": 0.56, "hse06_band_gap_eV": 1.99, "interface_energy_J_per_m2": -1.68, "interface_energy_with_no_reservoir_J_per_m2": 2.32, "values_are": "means over the cells", "cells_without_a_result": 0, "barrier_standard_error_eV": 0.27, "barrier_standard_error_is": "from the difference between a cell's two interfaces", "chemical_potentials_against_the_elements_eV": {"Al": -0.63, "As": -0.63, "Sr": -5.05, "V": -5.05, "O": -1.68}, "cells": [{"contact_face": "(110)", "contact_strains_percent": [4.9, -1.1], "area_angstrom2": 64.4, "formula": "Al41As36O54Sr15V15", "electron_barrier_eV": 1.64, "hole_barrier_eV": 0.35, "interface_energy_J_per_m2": -1.72, "rough_electron_barriers_at_the_semiconductors_upper_and_lower_faces_from_the_field_in_its_middle_eV": [1.86, 1.43], "k_mesh": [6, 2, 1], "largest_force_eV_per_angstrom": 0.066, "relaxation_settled": true, "thickest_mixed_layer_angstrom": 2.8, "contact_atoms": 84, "contact_atoms_over_3.6_angstrom_from_the_semiconductors": 54, "structure_from_the_learned_potential": {"lattice_angstrom": [[4.014, 4.014, 0.0], [-8.028, 8.028, 0.0], [-1.542, 5.074, 41.942]], "species": ["O", "O", "O", "O", "O", "O", "O", "Sr", "O", "Sr", "Sr", "V", "V", "V", "O", "O", "O", "O", "O", "O", "Al", "O", "O", "Al", "Al", "Al", "Al", "As", "As", "As", "As", "Al", "Al", "Al", "Al", "As", "As", "As", "As", "Al", "Al", "Al", "Al", "As", "As", "As", "As", "Al", "Al", "Al", "Al", "As", "As", "As", "As", "Al", "Al", "Al", "Al", "As", "As", "As", "As", "Al", "Al", "Al", "Al", "As", "As", "As", "As", "Al", "Al", "Al", "Al", "As", "As", "As", "As", "Al", "Al", "Al", "Al", "As", "As", "As", "As", "Al", "Al", "Al", "Al", "O", "As", "As", "As", "As", "O", "Al", "O", "Al", "Al", "O", "Al", "O", "O", "O", "O", "O", "Sr", "Sr", "O", "V", "Sr", "V", "O", "V", "O", "O", "O", "O", "O", "O", "V", "V", "V", "Sr", "Sr", "Sr", "O", "O", "O", "O", "O", "O", "O", "O", "O", "V", "V", "V", "Sr", "Sr", "Sr", "O", "O", "O", "O", "O", "O", "O", "O", "O", "V", "V", "V", "Sr", "Sr", "Sr", "O", "O", "O"], "cartesian_positions_angstrom": [[-0.198, 4.077, -16.989], [-4.85, 4.892, -16.943], [-2.922, 7.008, -16.937], [-3.61, 11.695, -16.834], [-5.636, 9.63, -16.719], [-2.219, 2.254, -16.618], [-2.411, 4.773, -15.749], [-3.08, 9.248, -15.639], [-5.331, 7.131, -15.692], [2.003, 3.932, -15.686], [-0.641, 6.659, -15.604], [-3.877, 5.94, -15.599], [-6.502, 8.451, -15.599], [-1.217, 3.489, -15.585], [0.035, 1.842, -14.993], [-0.007, 4.537, -14.498], [-4.574, 4.723, -14.264], [-3.136, 7.128, -14.236], [-5.069, 9.112, -13.91], [-7.376, 7.528, -14.017], [-0.209, 1.047, -13.418], [2.367, 4.029, -13.218], [-2.052, 3.609, -13.392], [-4.648, 10.636, -13.09], [-4.134, 7.813, -12.949], [-3.643, 4.176, -12.86], [-0.435, 4.192, -12.833], [-0.124, 6.177, -11.466], [0.098, 2.243, -11.39], [-4.049, 6.001, -11.319], [-3.888, 9.635, -11.148], [1.973, 6.032, -10.105], [-2.02, 6.107, -9.937], [-5.969, 9.992, -9.926], [-5.945, 5.98, -9.811], [-2.014, 4.013, -8.602], [2.022, 4.044, -8.602], [-6.056, 8.023, -8.468], [-1.987, 8.009, -8.408], [-0.003, 4.014, -7.17], [3.969, 4.033, -7.09], [-3.957, 3.991, -7.079], [-4.031, 8.032, -7.058], [-0.002, 2.032, -5.691], [0.011, 5.99, -5.684], [-4.01, 6.009, -5.668], [-4.025, 10.051, -5.668], [-2.007, 10.034, -4.257], [2.007, 2.007, -4.257], [-2.007, 2.007, -4.257], [-2.007, 6.021, -4.257], [-6.021, 8.028, -2.838], [2.007, 4.014, -2.838], [-2.007, 4.014, -2.838], [-2.007, 8.028, -2.838], [0.0, 8.028, -1.419], [-4.014, 8.028, -1.419], [0.0, 0.0, -1.419], [0.0, 4.014, -1.419], [-4.014, 6.021, 0.0], [-4.014, 10.034, 0.0], [0.0, 2.007, 0.0], [0.0, 6.021, 0.0], [-2.007, 2.007, 1.419], [-2.007, 6.021, 1.419], [-2.007, 10.034, 1.419], [2.007, 2.007, 1.419], [-2.007, 4.014, 2.838], [-2.007, 8.028, 2.838], [-6.021, 8.028, 2.838], [2.007, 4.014, 2.838], [0.0, 0.0, 4.257], [0.0, 4.014, 4.257], [-4.014, 4.014, 4.257], [-4.014, 8.028, 4.257], [0.04, 2.007, 5.646], [-0.053, 6.015, 5.662], [-4.028, 6.032, 5.676], [-3.98, 10.025, 5.7], [-2.004, 2.082, 6.991], [-5.998, 10.034, 7.102], [-2.057, 6.024, 7.166], [-1.974, 9.954, 7.171], [2.013, 4.1, 8.409], [-2.202, 3.966, 8.452], [-6.009, 8.012, 8.541], [-1.908, 7.997, 8.658], [-0.115, 4.233, 9.626], [-0.039, 0.101, 9.878], [-3.982, 7.939, 9.955], [-0.032, 7.582, 10.484], [-0.369, 5.683, 10.625], [0.122, 2.26, 11.113], [-4.258, 10.065, 11.241], [-3.714, 6.042, 11.413], [-1.967, 3.112, 11.878], [-1.074, 7.528, 12.121], [-1.374, 5.725, 12.164], [-2.917, 10.085, 12.394], [-1.487, 9.156, 12.7], [1.933, 2.557, 12.812], [2.397, 4.106, 13.549], [1.292, 5.491, 13.419], [-0.46, 5.171, 13.651], [1.57, 1.771, 14.344], [-1.492, 9.305, 14.456], [1.254, 6.678, 14.75], [-3.985, 9.679, 15.512], [-6.119, 7.621, 15.49], [-3.342, 4.947, 15.589], [-1.493, 6.939, 15.612], [2.473, 2.952, 15.66], [-0.591, 2.363, 15.651], [-2.641, 8.466, 15.76], [1.137, 4.237, 15.806], [-0.074, 5.748, 15.744], [-3.82, 7.328, 16.756], [3.656, 4.013, 16.694], [-1.198, 4.588, 16.86], [1.699, 1.954, 16.975], [-1.761, 9.274, 17.042], [0.735, 6.614, 17.162], [0.605, 0.961, 18.278], [-2.116, 3.637, 18.317], [-4.769, 6.324, 18.334], [1.235, 4.338, 18.367], [-1.466, 6.94, 18.39], [-4.117, 9.674, 18.329], [-0.764, 2.291, 18.249], [-3.412, 5.029, 18.313], [-6.123, 7.634, 18.266], [3.557, 3.95, 19.552], [0.953, 6.699, 19.748], [-1.731, 9.346, 19.664], [1.563, 1.946, 19.64], [-1.05, 4.666, 19.623], [-3.762, 7.371, 19.614], [2.586, 2.974, 20.961], [-0.077, 5.662, 21.022], [-2.752, 8.356, 20.983], [-0.745, 2.314, 20.977], [-3.419, 4.983, 20.988], [-6.119, 7.678, 20.975], [1.254, 4.316, 21.0], [-1.44, 6.983, 21.017], [-4.09, 9.685, 20.972], [1.6, 1.968, 22.325], [-1.099, 4.629, 22.352], [-3.777, 7.362, 22.389], [3.604, 4.0, 22.299], [0.893, 6.637, 22.432], [-1.737, 9.354, 22.316], [0.586, 0.977, 23.663], [-2.086, 3.667, 23.669], [-4.809, 6.287, 23.622], [1.295, 4.294, 23.62], [-1.472, 6.953, 23.643], [-4.133, 9.679, 23.619], [-0.751, 2.347, 23.712], [-3.416, 5.016, 23.671], [-6.123, 7.613, 23.714]]}, "structure_relaxed_in_r2scan": {"lattice_angstrom": [[4.014, 4.014, 0.0], [-8.028, 8.028, 0.0], [-1.538, 5.048, 41.923]], "species": ["O", "O", "O", "O", "O", "O", "O", "Sr", "O", "Sr", "Sr", "V", "V", "V", "O", "O", "O", "O", "O", "O", "Al", "O", "O", "Al", "Al", "Al", "Al", "As", "As", "As", "As", "Al", "Al", "Al", "Al", "As", "As", "As", "As", "Al", "Al", "Al", "Al", "As", "As", "As", "As", "Al", "Al", "Al", "Al", "As", "As", "As", "As", "Al", "Al", "Al", "Al", "As", "As", "As", "As", "Al", "Al", "Al", "Al", "As", "As", "As", "As", "Al", "Al", "Al", "Al", "As", "As", "As", "As", "Al", "Al", "Al", "Al", "As", "As", "As", "As", "Al", "Al", "Al", "Al", "O", "As", "As", "As", "As", "O", "Al", "O", "Al", "Al", "O", "Al", "O", "O", "O", "O", "O", "Sr", "Sr", "O", "V", "Sr", "V", "O", "V", "O", "O", "O", "O", "O", "O", "V", "V", "V", "Sr", "Sr", "Sr", "O", "O", "O", "O", "O", "O", "O", "O", "O", "V", "V", "V", "Sr", "Sr", "Sr", "O", "O", "O", "O", "O", "O", "O", "O", "O", "V", "V", "V", "Sr", "Sr", "Sr", "O", "O", "O"], "cartesian_positions_angstrom": [[-0.211, 4.086, -16.972], [-4.857, 4.901, -16.917], [-2.943, 7.036, -16.922], [-3.61, 11.717, -16.83], [-5.653, 9.642, -16.688], [-2.244, 2.283, -16.636], [-2.414, 4.805, -15.738], [-3.103, 9.266, -15.614], [-5.352, 7.128, -15.669], [2.013, 3.96, -15.687], [-0.66, 6.673, -15.576], [-3.888, 5.951, -15.563], [-6.519, 8.447, -15.59], [-1.226, 3.514, -15.568], [-0.03, 1.85, -14.973], [0.007, 4.565, -14.513], [-4.558, 4.732, -14.245], [-3.148, 7.141, -14.233], [-5.1, 9.1, -13.896], [-7.44, 7.524, -14.029], [-0.26, 1.036, -13.403], [2.314, 4.019, -13.206], [-2.007, 3.597, -13.429], [-4.699, 10.627, -13.072], [-4.14, 7.826, -12.923], [-3.598, 4.161, -12.853], [-0.365, 4.164, -12.84], [-0.104, 6.164, -11.48], [0.091, 2.218, -11.374], [-4.018, 5.994, -11.325], [-3.877, 9.64, -11.146], [1.975, 6.023, -10.09], [-1.999, 6.11, -9.934], [-5.962, 9.98, -9.924], [-5.921, 5.977, -9.817], [-2.007, 4.012, -8.602], [2.025, 4.032, -8.601], [-6.043, 8.014, -8.472], [-1.977, 8.013, -8.412], [0.004, 4.008, -7.165], [3.979, 4.023, -7.091], [-3.952, 3.994, -7.076], [-4.022, 8.031, -7.059], [-0.001, 2.025, -5.696], [0.012, 5.99, -5.689], [-4.008, 6.01, -5.67], [-4.024, 10.047, -5.671], [-2.007, 10.034, -4.257], [2.007, 2.007, -4.257], [-2.007, 2.007, -4.257], [-2.007, 6.021, -4.257], [-6.021, 8.028, -2.838], [2.007, 4.014, -2.838], [-2.007, 4.014, -2.838], [-2.007, 8.028, -2.838], [0.0, 8.028, -1.419], [-4.014, 8.028, -1.419], [0.0, 0.0, -1.419], [0.0, 4.014, -1.419], [-4.014, 6.021, 0.0], [-4.014, 10.034, 0.0], [0.0, 2.007, 0.0], [0.0, 6.021, 0.0], [-2.007, 2.007, 1.419], [-2.007, 6.021, 1.419], [-2.007, 10.034, 1.419], [2.007, 2.007, 1.419], [-2.007, 4.014, 2.838], [-2.007, 8.028, 2.838], [-6.021, 8.028, 2.838], [2.007, 4.014, 2.838], [0.0, 0.0, 4.257], [0.0, 4.014, 4.257], [-4.014, 4.014, 4.257], [-4.014, 8.028, 4.257], [0.039, 2.014, 5.651], [-0.055, 6.015, 5.672], [-4.021, 6.031, 5.682], [-3.974, 10.025, 5.695], [-2.005, 2.082, 6.994], [-5.99, 10.045, 7.091], [-2.06, 6.031, 7.169], [-1.974, 9.971, 7.161], [2.037, 4.108, 8.405], [-2.193, 3.968, 8.496], [-6.0, 8.024, 8.524], [-1.908, 8.01, 8.667], [-0.066, 4.233, 9.631], [-0.014, 0.107, 9.864], [-4.0, 7.959, 9.952], [-0.077, 7.563, 10.469], [-0.342, 5.679, 10.624], [0.156, 2.266, 11.12], [-4.259, 10.086, 11.252], [-3.713, 6.102, 11.489], [-1.944, 3.117, 11.874], [-1.06, 7.522, 12.093], [-1.38, 5.724, 12.144], [-2.915, 10.101, 12.425], [-1.505, 9.132, 12.675], [1.944, 2.57, 12.805], [2.381, 4.115, 13.578], [1.268, 5.486, 13.412], [-0.483, 5.171, 13.664], [1.574, 1.778, 14.336], [-1.521, 9.227, 14.444], [1.244, 6.662, 14.751], [-3.987, 9.678, 15.506], [-6.118, 7.607, 15.388], [-3.351, 4.936, 15.573], [-1.482, 6.923, 15.653], [2.454, 2.959, 15.648], [-0.59, 2.337, 15.62], [-2.659, 8.468, 15.749], [1.129, 4.221, 15.815], [-0.093, 5.743, 15.727], [-3.841, 7.308, 16.71], [3.664, 4.001, 16.661], [-1.207, 4.562, 16.831], [1.699, 1.949, 16.958], [-1.791, 9.253, 17.039], [0.727, 6.593, 17.158], [0.611, 0.957, 18.279], [-2.121, 3.616, 18.319], [-4.772, 6.322, 18.346], [1.234, 4.329, 18.349], [-1.472, 6.936, 18.361], [-4.125, 9.677, 18.301], [-0.769, 2.278, 18.253], [-3.42, 5.019, 18.308], [-6.122, 7.628, 18.268], [3.562, 3.943, 19.541], [0.952, 6.702, 19.732], [-1.727, 9.354, 19.656], [1.565, 1.943, 19.62], [-1.054, 4.657, 19.603], [-3.766, 7.37, 19.584], [2.589, 2.971, 20.954], [-0.087, 5.656, 21.004], [-2.751, 8.35, 20.985], [-0.742, 2.298, 20.966], [-3.423, 4.98, 20.979], [-6.124, 7.677, 20.97], [1.256, 4.312, 20.989], [-1.442, 6.978, 21.003], [-4.094, 9.681, 20.968], [1.592, 1.965, 22.326], [-1.101, 4.627, 22.343], [-3.78, 7.354, 22.372], [3.605, 3.998, 22.298], [0.887, 6.637, 22.423], [-1.732, 9.343, 22.314], [0.579, 0.965, 23.654], [-2.082, 3.661, 23.627], [-4.802, 6.302, 23.605], [1.297, 4.287, 23.621], [-1.463, 6.955, 23.65], [-4.137, 9.669, 23.628], [-0.759, 2.344, 23.69], [-3.414, 5.01, 23.654], [-6.132, 7.603, 23.689]]}}, {"contact_face": "(111)", "contact_strains_percent": [4.9, 0.9], "area_angstrom2": 80.6, "formula": "Al44As40O66Sr20V18", "electron_barrier_eV": 1.68, "hole_barrier_eV": 0.31, "interface_energy_J_per_m2": -1.49, "depth_of_the_deepest_atom_whose_bonding_differs_from_the_bulks_angstrom": 5.6, "k_mesh": [6, 2, 1], "largest_force_eV_per_angstrom": 0.04, "relaxation_settled": true, "thickest_mixed_layer_angstrom": 1.8, "contact_atoms": 104, "contact_atoms_over_3.6_angstrom_from_the_semiconductors": 69, "structure_from_the_learned_potential": {"lattice_angstrom": [[4.014, 4.014, 0.0], [-12.041, 8.028, 0.0], [-5.118, 0.97, 39.05]], "species": ["V", "V", "V", "Sr", "Sr", "O", "O", "O", "O", "O", "Sr", "O", "O", "O", "O", "V", "V", "V", "O", "Sr", "Sr", "Sr", "O", "O", "O", "O", "O", "O", "O", "O", "Al", "Al", "Al", "Al", "Al", "O", "O", "As", "As", "As", "As", "As", "Al", "Al", "Al", "Al", "Al", "As", "As", "As", "As", "As", "Al", "Al", "Al", "Al", "Al", "As", "As", "As", "As", "As", "Al", "Al", "Al", "Al", "Al", "As", "As", "As", "As", "As", "Al", "Al", "Al", "Al", "Al", "As", "As", "As", "As", "As", "Al", "Al", "Al", "Al", "Al", "As", "As", "As", "As", "As", "Al", "Al", "Al", "Al", "Al", "As", "As", "As", "As", "As", "Al", "Al", "Al", "Al", "Al", "As", "As", "As", "As", "As", "O", "Al", "Al", "O", "Al", "Al", "O", "O", "O", "O", "O", "Sr", "O", "Sr", "O", "O", "V", "V", "V", "O", "Sr", "O", "O", "O", "O", "O", "Sr", "O", "O", "O", "Sr", "V", "V", "V", "O", "O", "O", "O", "O", "O", "O", "O", "O", "Sr", "Sr", "Sr", "V", "V", "V", "O", "O", "O", "O", "O", "O", "O", "O", "O", "Sr", "Sr", "Sr", "V", "V", "V", "O", "O", "O", "O", "O", "O", "O", "O", "O", "Sr", "Sr", "Sr"], "cartesian_positions_angstrom": [[-9.295, 9.035, -14.828], [-2.578, 2.384, -14.809], [-3.952, 7.723, -14.798], [-1.652, 5.49, -13.74], [-7.154, 6.824, -13.738], [1.647, 2.173, -13.75], [-4.996, 8.892, -13.698], [-1.014, 2.842, -13.654], [0.929, 4.846, -13.637], [-7.741, 9.489, -13.653], [3.682, 4.142, -13.575], [-2.336, 8.145, -13.634], [-3.667, 3.552, -13.617], [-9.848, 7.49, -13.598], [-4.401, 6.161, -13.558], [0.599, 3.218, -12.806], [-4.849, 4.608, -12.768], [-6.221, 9.876, -12.627], [-6.486, 8.033, -11.69], [1.62, 6.272, -11.503], [-9.207, 9.11, -11.486], [-4.017, 7.757, -11.401], [0.22, 1.939, -11.434], [1.961, 3.682, -11.483], [-8.626, 6.377, -11.435], [-7.076, 10.506, -11.188], [-5.91, 5.458, -11.204], [-1.097, 6.972, -11.277], [-0.587, 4.355, -11.06], [-3.344, 5.114, -11.003], [-7.035, 6.721, -10.497], [-1.712, 5.486, -10.257], [0.669, 3.305, -10.276], [-4.829, 4.42, -10.171], [-5.737, 10.138, -9.849], [-7.946, 5.625, -9.312], [0.663, 2.875, -8.591], [-9.896, 8.144, -8.596], [1.822, 5.444, -8.573], [-6.23, 8.074, -8.572], [-2.153, 3.895, -8.208], [-1.877, 7.396, -8.325], [0.186, 1.239, -7.88], [-3.984, 8.656, -7.794], [0.154, 4.097, -7.215], [-8.094, 8.208, -6.962], [-4.083, 4.054, -6.741], [0.033, 2.133, -5.626], [-8.018, 6.048, -5.723], [-8.037, 10.244, -5.656], [-0.012, 5.974, -5.546], [-4.042, 6.21, -5.686], [-6.021, 10.034, -4.257], [-2.007, 6.021, -4.257], [-6.021, 6.021, -4.257], [-10.034, 10.034, -4.257], [-2.007, 2.007, -4.257], [-10.034, 8.028, -2.838], [-2.007, 8.028, -2.838], [-6.021, 8.028, -2.838], [2.007, 4.014, -2.838], [-2.007, 4.014, -2.838], [-4.014, 8.028, -1.419], [0.0, 4.014, -1.419], [-4.014, 4.014, -1.419], [-8.028, 8.028, -1.419], [4.014, 4.014, -1.419], [-8.028, 6.021, 0.0], [0.0, 6.021, 0.0], [-4.014, 6.021, 0.0], [-8.028, 10.034, 0.0], [0.0, 2.007, 0.0], [-2.007, 6.021, 1.419], [2.007, 2.007, 1.419], [-2.007, 2.007, 1.419], [-6.021, 6.021, 1.419], [-6.021, 10.034, 1.419], [-2.007, 8.028, 2.838], [2.007, 4.014, 2.838], [-2.007, 4.014, 2.838], [-6.021, 8.028, 2.838], [-10.034, 8.028, 2.838], [0.0, 4.014, 4.257], [-8.028, 8.028, 4.257], [4.014, 4.014, 4.257], [-4.014, 4.014, 4.257], [-4.014, 8.028, 4.257], [-0.015, 6.042, 5.689], [-8.039, 10.011, 5.647], [0.017, 2.029, 5.653], [-4.024, 6.019, 5.712], [-8.012, 6.003, 5.688], [-6.042, 9.948, 7.056], [-1.985, 2.119, 7.064], [-10.027, 10.03, 7.086], [-2.014, 6.028, 7.151], [-6.03, 6.006, 7.162], [2.115, 4.103, 8.363], [-10.091, 7.932, 8.41], [-6.12, 8.015, 8.601], [-2.058, 8.02, 8.615], [-1.945, 4.052, 8.612], [0.232, 4.098, 9.878], [-8.017, 12.004, 9.912], [-8.225, 8.034, 9.945], [-4.026, 3.901, 10.015], [-4.11, 8.076, 10.025], [0.894, 2.016, 11.152], [-8.66, 10.041, 11.296], [-4.279, 5.994, 11.347], [0.554, 5.979, 11.372], [-8.265, 6.07, 11.501], [-2.811, 5.964, 12.307], [-1.287, 5.362, 12.805], [-6.207, 6.5, 12.905], [-0.858, 3.741, 13.444], [0.591, 2.757, 13.459], [-5.811, 9.759, 13.509], [-6.409, 8.122, 13.597], [1.948, 3.386, 14.393], [-7.128, 10.682, 14.34], [-6.049, 5.573, 14.407], [-1.058, 6.123, 14.445], [-2.41, 1.964, 14.403], [0.157, 1.327, 14.449], [-8.95, 8.857, 14.38], [-8.588, 6.243, 14.666], [-3.246, 4.45, 14.721], [-1.972, 5.076, 15.543], [-8.083, 11.863, 15.51], [-7.015, 6.306, 15.697], [-1.455, 3.708, 16.515], [-4.954, 4.095, 16.424], [-10.597, 8.242, 16.529], [-8.605, 10.296, 16.576], [-7.84, 7.727, 16.579], [0.387, 5.893, 16.63], [-1.184, 0.857, 16.677], [0.852, 2.871, 16.67], [-5.399, 6.819, 16.692], [-2.64, 6.173, 16.709], [-7.44, 4.915, 16.71], [-6.019, 9.587, 16.693], [-9.052, 8.731, 17.717], [-3.925, 7.294, 17.751], [-2.339, 1.91, 17.772], [-9.486, 7.123, 18.751], [-4.234, 5.776, 18.823], [1.195, 4.474, 18.806], [-4.917, 8.416, 18.846], [-3.436, 3.172, 18.838], [-10.198, 9.79, 18.792], [-7.543, 9.18, 18.833], [-2.186, 7.775, 18.819], [-0.814, 2.454, 18.836], [-6.888, 6.44, 18.895], [-1.516, 5.096, 18.846], [-8.136, 11.813, 18.829], [-5.966, 9.578, 19.914], [-4.63, 4.216, 19.841], [0.754, 2.882, 19.944], [-6.437, 8.036, 21.032], [-1.034, 6.682, 20.999], [0.308, 1.34, 21.023], [-5.726, 5.351, 21.005], [-0.348, 4.014, 21.008], [-7.029, 10.733, 20.989], [-8.401, 5.999, 21.005], [-3.038, 4.702, 21.016], [2.328, 3.327, 20.986], [-3.701, 7.325, 20.995], [-2.382, 2.022, 20.999], [-9.073, 8.677, 20.994], [-6.836, 6.457, 22.104], [-1.471, 5.115, 22.116], [-8.167, 11.8, 22.086], [-7.254, 4.886, 23.198], [-1.898, 3.528, 23.182], [-8.583, 10.196, 23.158], [-2.582, 6.22, 23.235], [-1.275, 0.835, 23.206], [-7.963, 7.523, 23.243], [-5.265, 6.931, 23.217], [0.09, 5.56, 23.193], [-10.619, 8.223, 23.226], [-4.583, 4.232, 23.06], [0.748, 2.891, 23.162], [-5.933, 9.584, 23.086]]}, "structure_relaxed_in_r2scan": {"lattice_angstrom": [[4.014, 4.014, 0.0], [-12.041, 8.028, 0.0], [-5.18, 0.928, 39.008]], "species": ["V", "V", "V", "Sr", "Sr", "O", "O", "O", "O", "O", "Sr", "O", "O", "O", "O", "V", "V", "V", "O", "Sr", "Sr", "Sr", "O", "O", "O", "O", "O", "O", "O", "O", "Al", "Al", "Al", "Al", "Al", "O", "O", "As", "As", "As", "As", "As", "Al", "Al", "Al", "Al", "Al", "As", "As", "As", "As", "As", "Al", "Al", "Al", "Al", "Al", "As", "As", "As", "As", "As", "Al", "Al", "Al", "Al", "Al", "As", "As", "As", "As", "As", "Al", "Al", "Al", "Al", "Al", "As", "As", "As", "As", "As", "Al", "Al", "Al", "Al", "Al", "As", "As", "As", "As", "As", "Al", "Al", "Al", "Al", "Al", "As", "As", "As", "As", "As", "Al", "Al", "Al", "Al", "Al", "As", "As", "As", "As", "As", "O", "Al", "Al", "O", "Al", "Al", "O", "O", "O", "O", "O", "Sr", "O", "Sr", "O", "O", "V", "V", "V", "O", "Sr", "O", "O", "O", "O", "O", "Sr", "O", "O", "O", "Sr", "V", "V", "V", "O", "O", "O", "O", "O", "O", "O", "O", "O", "Sr", "Sr", "Sr", "V", "V", "V", "O", "O", "O", "O", "O", "O", "O", "O", "O", "Sr", "Sr", "Sr", "V", "V", "V", "O", "O", "O", "O", "O", "O", "O", "O", "O", "Sr", "Sr", "Sr"], "cartesian_positions_angstrom": [[-9.236, 9.079, -14.807], [-2.538, 2.402, -14.801], [-3.866, 7.757, -14.788], [-1.588, 5.488, -13.727], [-6.962, 6.928, -13.689], [1.688, 2.176, -13.728], [-5.002, 8.874, -13.669], [-0.963, 2.828, -13.613], [1.002, 4.829, -13.624], [-7.678, 9.503, -13.483], [3.689, 4.133, -13.573], [-2.275, 8.153, -13.602], [-3.62, 3.553, -13.641], [-9.831, 7.521, -13.605], [-4.344, 6.164, -13.553], [0.639, 3.212, -12.769], [-4.773, 4.596, -12.737], [-6.064, 9.999, -12.612], [-6.257, 8.265, -11.277], [1.669, 6.243, -11.509], [-9.248, 9.026, -11.483], [-3.87, 7.712, -11.48], [0.289, 1.906, -11.389], [2.016, 3.653, -11.45], [-8.35, 6.56, -11.687], [-6.845, 10.681, -11.075], [-5.86, 5.467, -11.144], [-1.03, 6.962, -11.278], [-0.55, 4.327, -11.058], [-3.321, 5.09, -11.061], [-7.094, 6.598, -10.431], [-1.696, 5.466, -10.271], [0.712, 3.302, -10.246], [-4.778, 4.393, -10.145], [-6.088, 9.525, -9.863], [-8.304, 5.395, -9.447], [0.754, 2.687, -8.6], [-10.691, 7.249, -7.787], [1.752, 5.412, -8.614], [-6.505, 7.648, -8.329], [-2.191, 3.862, -8.265], [-1.971, 7.367, -8.356], [0.024, 1.23, -7.822], [-4.158, 8.467, -7.826], [0.15, 4.076, -7.24], [-8.373, 7.854, -6.817], [-4.144, 4.002, -6.773], [0.021, 2.177, -5.606], [-8.053, 5.777, -5.651], [-7.917, 10.07, -5.843], [-0.009, 5.935, -5.571], [-4.061, 6.173, -5.726], [-6.021, 10.034, -4.257], [-2.007, 6.021, -4.257], [-6.021, 6.021, -4.257], [-10.034, 10.034, -4.257], [-2.007, 2.007, -4.257], [-10.034, 8.028, -2.838], [-2.007, 8.028, -2.838], [-6.021, 8.028, -2.838], [2.007, 4.014, -2.838], [-2.007, 4.014, -2.838], [-4.014, 8.028, -1.419], [0.0, 4.014, -1.419], [-4.014, 4.014, -1.419], [-8.028, 8.028, -1.419], [4.014, 4.014, -1.419], [-8.028, 6.021, 0.0], [0.0, 6.021, 0.0], [-4.014, 6.021, 0.0], [-8.028, 10.034, 0.0], [0.0, 2.007, 0.0], [-2.007, 6.021, 1.419], [2.007, 2.007, 1.419], [-2.007, 2.007, 1.419], [-6.021, 6.021, 1.419], [-6.021, 10.034, 1.419], [-2.007, 8.028, 2.838], [2.007, 4.014, 2.838], [-2.007, 4.014, 2.838], [-6.021, 8.028, 2.838], [-10.034, 8.028, 2.838], [0.0, 4.014, 4.257], [-8.028, 8.028, 4.257], [4.014, 4.014, 4.257], [-4.014, 4.014, 4.257], [-4.014, 8.028, 4.257], [-0.014, 6.042, 5.691], [-8.029, 10.018, 5.647], [0.014, 2.027, 5.656], [-4.02, 6.02, 5.709], [-8.012, 6.005, 5.689], [-6.037, 9.962, 7.059], [-1.986, 2.117, 7.067], [-10.021, 10.042, 7.071], [-2.013, 6.026, 7.15], [-6.024, 6.009, 7.155], [2.105, 4.1, 8.375], [-10.082, 7.958, 8.406], [-6.104, 8.024, 8.592], [-2.039, 8.026, 8.608], [-1.945, 4.048, 8.616], [0.222, 4.1, 9.896], [-8.011, 12.02, 9.897], [-8.205, 8.06, 9.931], [-4.017, 3.897, 10.013], [-4.089, 8.089, 10.004], [0.906, 2.014, 11.165], [-8.648, 10.068, 11.284], [-4.256, 6.009, 11.351], [0.59, 5.987, 11.377], [-8.263, 6.09, 11.494], [-2.769, 6.0, 12.298], [-1.26, 5.398, 12.811], [-6.199, 6.535, 12.866], [-0.819, 3.793, 13.521], [0.614, 2.783, 13.466], [-5.843, 9.77, 13.445], [-6.452, 8.142, 13.585], [1.984, 3.388, 14.412], [-7.122, 10.71, 14.327], [-6.046, 5.619, 14.383], [-1.051, 6.162, 14.459], [-2.392, 1.963, 14.384], [0.163, 1.346, 14.453], [-8.959, 8.886, 14.329], [-8.606, 6.212, 14.638], [-3.225, 4.462, 14.685], [-1.95, 5.055, 15.523], [-8.076, 11.873, 15.494], [-7.086, 6.282, 15.645], [-1.509, 3.662, 16.527], [-4.978, 4.068, 16.326], [-10.608, 8.237, 16.511], [-8.596, 10.274, 16.564], [-7.805, 7.711, 16.551], [0.364, 5.82, 16.638], [-1.182, 0.844, 16.668], [0.858, 2.883, 16.661], [-5.358, 6.796, 16.691], [-2.627, 6.153, 16.695], [-7.441, 4.934, 16.678], [-6.036, 9.562, 16.659], [-9.029, 8.719, 17.722], [-3.944, 7.228, 17.748], [-2.326, 1.904, 17.742], [-9.467, 7.118, 18.717], [-4.209, 5.769, 18.819], [1.23, 4.47, 18.805], [-4.877, 8.398, 18.826], [-3.41, 3.157, 18.821], [-10.169, 9.778, 18.799], [-7.519, 9.158, 18.81], [-2.15, 7.764, 18.778], [-0.773, 2.453, 18.821], [-6.886, 6.395, 18.87], [-1.477, 5.083, 18.816], [-8.126, 11.812, 18.814], [-5.957, 9.552, 19.905], [-4.6, 4.182, 19.821], [0.778, 2.853, 19.936], [-6.413, 8.02, 21.01], [-1.03, 6.65, 20.968], [0.329, 1.339, 21.001], [-5.723, 5.324, 20.979], [-0.346, 3.991, 21.003], [-7.033, 10.708, 20.976], [-8.4, 5.987, 20.986], [-3.038, 4.658, 21.011], [2.322, 3.316, 20.994], [-3.667, 7.312, 20.971], [-2.354, 2.01, 20.973], [-9.055, 8.663, 20.974], [-6.818, 6.445, 22.074], [-1.455, 5.11, 22.091], [-8.142, 11.783, 22.098], [-7.244, 4.869, 23.187], [-1.855, 3.528, 23.215], [-8.565, 10.21, 23.183], [-2.568, 6.208, 23.198], [-1.231, 0.839, 23.217], [-7.944, 7.525, 23.211], [-5.252, 6.895, 23.188], [0.12, 5.562, 23.152], [-10.59, 8.21, 23.178], [-4.582, 4.207, 23.037], [0.764, 2.885, 23.136], [-5.911, 9.574, 23.081]]}}, {"contact_face": "(100)", "contact_strains_percent": [4.9, 4.9], "area_angstrom2": 64.4, "formula": "Al41As36O49Sr12V14", "electron_barrier_eV": 0.98, "hole_barrier_eV": 1.01, "interface_energy_J_per_m2": -1.82, "rough_electron_barriers_at_the_semiconductors_upper_and_lower_faces_from_the_field_in_its_middle_eV": [1.77, 0.19], "k_mesh": [4, 4, 1], "largest_force_eV_per_angstrom": 0.079, "relaxation_settled": true, "thickest_mixed_layer_angstrom": 1.2, "contact_atoms": 75, "contact_atoms_over_3.6_angstrom_from_the_semiconductors": 43, "structure_from_the_learned_potential": {"lattice_angstrom": [[8.028, 0.0, 0.0], [0.0, 8.028, 0.0], [1.923, -3.859, 40.648]], "species": ["V", "V", "O", "O", "O", "V", "V", "O", "O", "O", "O", "O", "Al", "O", "O", "Al", "O", "O", "Al", "Al", "Al", "O", "As", "As", "As", "As", "Al", "Al", "Al", "Al", "As", "As", "As", "As", "Al", "Al", "Al", "Al", "As", "As", "As", "As", "Al", "Al", "Al", "Al", "As", "As", "As", "As", "Al", "Al", "Al", "Al", "As", "As", "As", "As", "Al", "Al", "Al", "Al", "As", "As", "As", "As", "Al", "Al", "Al", "Al", "As", "As", "As", "As", "Al", "Al", "Al", "Al", "As", "As", "As", "As", "Al", "Al", "Al", "Al", "As", "As", "As", "As", "Al", "Al", "Al", "O", "O", "O", "O", "O", "O", "O", "Al", "V", "V", "O", "O", "O", "O", "Sr", "Sr", "O", "Sr", "Sr", "V", "V", "V", "V", "O", "O", "O", "O", "O", "O", "O", "O", "O", "O", "O", "O", "Sr", "Sr", "Sr", "Sr", "V", "V", "V", "V", "O", "O", "O", "O", "O", "O", "O", "O", "O", "O", "O", "O", "Sr", "Sr", "Sr", "Sr"], "cartesian_positions_angstrom": [[1.619, 3.668, -15.129], [5.982, 3.714, -15.144], [7.909, 3.647, -15.068], [4.082, 4.053, -15.128], [3.983, 7.616, -15.029], [2.07, 7.635, -15.03], [5.791, 7.673, -15.02], [2.047, 1.78, -14.971], [5.817, 1.74, -14.952], [0.061, 7.723, -14.857], [2.049, 5.66, -14.792], [6.148, 5.716, -14.697], [3.343, 4.919, -13.764], [2.328, 3.595, -13.201], [6.207, 8.022, -13.16], [2.202, 1.817, -13.135], [1.871, 0.044, -13.132], [5.836, 3.563, -13.14], [5.925, 1.788, -13.112], [0.039, 7.859, -13.018], [6.127, 5.289, -12.95], [4.384, 5.76, -12.595], [0.016, 1.967, -11.555], [7.908, 5.952, -11.496], [4.032, 1.288, -11.334], [3.991, 6.764, -11.035], [1.822, 5.992, -9.997], [1.895, 1.866, -9.977], [6.141, 1.968, -9.96], [6.14, 6.223, -9.829], [2.03, 3.95, -8.656], [5.984, 4.056, -8.641], [1.956, 7.955, -8.495], [6.076, 0.109, -8.377], [8.018, 4.011, -7.178], [4.013, 4.006, -7.144], [3.998, 8.024, -7.066], [0.026, 0.008, -6.975], [4.011, 5.998, -5.705], [4.0, 2.019, -5.7], [8.03, 5.976, -5.692], [8.039, 2.056, -5.681], [6.021, 2.007, -4.257], [6.021, 6.021, -4.257], [2.007, 2.007, -4.257], [2.007, 6.021, -4.257], [6.021, 4.014, -2.838], [6.021, 0.0, -2.838], [2.007, 4.014, -2.838], [2.007, 0.0, -2.838], [0.0, 0.0, -1.419], [0.0, 4.014, -1.419], [4.014, 0.0, -1.419], [4.014, 4.014, -1.419], [0.0, 2.007, 0.0], [0.0, 6.021, 0.0], [4.014, 2.007, 0.0], [4.014, 6.021, 0.0], [2.007, 6.021, 1.419], [2.007, 2.007, 1.419], [6.021, 6.021, 1.419], [6.021, 2.007, 1.419], [2.007, 0.0, 2.838], [2.007, 4.014, 2.838], [6.021, 0.0, 2.838], [6.021, 4.014, 2.838], [4.014, 4.014, 4.257], [4.014, 0.0, 4.257], [8.028, 4.014, 4.257], [8.028, 0.0, 4.257], [4.023, 6.015, 5.666], [4.017, 2.012, 5.681], [8.015, 6.018, 5.666], [8.029, 2.009, 5.665], [2.005, 6.02, 7.077], [1.998, 2.007, 7.113], [6.035, 2.029, 7.113], [6.018, 5.999, 7.122], [6.013, 0.005, 8.484], [1.998, 8.007, 8.493], [1.991, 4.032, 8.502], [6.052, 4.008, 8.565], [8.003, -0.009, 9.925], [4.018, 0.041, 9.93], [3.988, 3.979, 9.944], [0.047, 4.043, 10.036], [4.067, 6.023, 11.26], [7.962, 1.957, 11.348], [4.042, 2.006, 11.387], [7.985, 6.095, 11.451], [1.959, 1.578, 12.668], [2.108, 6.294, 12.712], [5.891, 5.893, 13.039], [2.381, 7.975, 13.465], [4.83, 4.486, 13.813], [1.697, 2.744, 14.044], [5.324, 7.22, 14.078], [7.256, 5.218, 14.156], [2.23, 5.174, 14.099], [7.024, 2.533, 14.318], [3.922, 0.147, 14.446], [3.485, 3.717, 14.454], [0.075, 3.723, 14.48], [4.004, 1.91, 14.672], [3.646, 7.722, 16.154], [3.59, 3.996, 16.19], [0.222, 3.84, 16.212], [5.779, 5.925, 16.255], [5.898, 1.807, 16.378], [7.99, 7.965, 16.389], [1.817, 5.957, 16.421], [1.856, 1.728, 16.477], [3.81, 7.846, 18.178], [3.835, 3.9, 18.169], [7.79, 7.783, 18.1], [7.898, 3.845, 18.211], [3.85, 5.861, 18.176], [3.852, 1.831, 18.087], [7.835, 5.868, 18.11], [7.85, 1.933, 18.194], [1.89, 7.845, 18.25], [1.851, 3.87, 18.286], [5.846, 7.838, 18.062], [5.856, 3.867, 17.978], [3.911, 7.878, 20.004], [3.95, 3.852, 20.014], [7.811, 7.855, 19.989], [7.784, 3.927, 20.028], [1.833, 5.876, 20.069], [1.836, 1.84, 20.047], [5.852, 5.872, 20.038], [5.86, 1.839, 19.998], [3.852, 7.88, 21.86], [3.867, 3.869, 21.865], [7.911, 7.888, 21.861], [7.842, 3.882, 21.882], [3.842, 5.862, 21.917], [3.859, 1.858, 21.888], [7.885, 5.87, 21.951], [7.866, 1.87, 21.856], [1.835, 7.887, 21.835], [1.861, 3.86, 21.877], [5.839, 7.865, 21.926], [5.876, 3.89, 21.957], [3.77, 7.904, 23.774], [3.852, 3.812, 23.822], [7.929, 7.944, 23.733], [7.933, 3.794, 23.839], [1.826, 5.734, 23.774], [1.825, 1.942, 23.748], [5.83, 5.918, 23.761], [5.83, 1.84, 23.613]]}, "structure_relaxed_in_r2scan": {"lattice_angstrom": [[8.028, 0.0, 0.0], [0.0, 8.028, 0.0], [1.901, -3.859, 40.682]], "species": ["V", "V", "O", "O", "O", "V", "V", "O", "O", "O", "O", "O", "Al", "O", "O", "Al", "O", "O", "Al", "Al", "Al", "O", "As", "As", "As", "As", "Al", "Al", "Al", "Al", "As", "As", "As", "As", "Al", "Al", "Al", "Al", "As", "As", "As", "As", "Al", "Al", "Al", "Al", "As", "As", "As", "As", "Al", "Al", "Al", "Al", "As", "As", "As", "As", "Al", "Al", "Al", "Al", "As", "As", "As", "As", "Al", "Al", "Al", "Al", "As", "As", "As", "As", "Al", "Al", "Al", "Al", "As", "As", "As", "As", "Al", "Al", "Al", "Al", "As", "As", "As", "As", "Al", "Al", "Al", "O", "O", "O", "O", "O", "O", "O", "Al", "V", "V", "O", "O", "O", "O", "Sr", "Sr", "O", "Sr", "Sr", "V", "V", "V", "V", "O", "O", "O", "O", "O", "O", "O", "O", "O", "O", "O", "O", "Sr", "Sr", "Sr", "Sr", "V", "V", "V", "V", "O", "O", "O", "O", "O", "O", "O", "O", "O", "O", "O", "O", "Sr", "Sr", "Sr", "Sr"], "cartesian_positions_angstrom": [[1.664, 3.68, -15.166], [6.042, 3.717, -15.189], [7.93, 3.631, -15.12], [4.087, 4.052, -15.159], [3.999, 7.606, -15.045], [2.121, 7.633, -15.049], [5.85, 7.662, -15.047], [2.085, 1.783, -15.006], [5.785, 1.746, -15.01], [0.017, 7.764, -14.86], [2.06, 5.679, -14.802], [6.195, 5.696, -14.722], [3.364, 4.911, -13.8], [2.34, 3.602, -13.22], [6.201, 8.078, -13.153], [2.23, 1.838, -13.185], [1.86, 0.084, -13.15], [5.877, 3.54, -13.158], [5.806, 1.787, -13.19], [0.028, 7.918, -13.03], [6.164, 5.254, -12.981], [4.424, 5.72, -12.635], [0.035, 2.029, -11.54], [7.893, 5.998, -11.488], [4.036, 1.378, -11.339], [3.994, 6.767, -11.103], [1.842, 5.947, -10.031], [1.887, 1.864, -9.989], [6.163, 2.001, -9.995], [6.108, 6.222, -9.835], [2.021, 3.934, -8.64], [5.993, 4.06, -8.627], [1.966, 7.928, -8.528], [6.06, 0.131, -8.406], [8.021, 4.004, -7.177], [4.01, 4.004, -7.149], [3.989, 8.02, -7.088], [0.026, 0.004, -7.014], [4.012, 5.999, -5.705], [4.0, 2.014, -5.702], [8.03, 5.981, -5.696], [8.038, 2.043, -5.684], [6.021, 2.007, -4.257], [6.021, 6.021, -4.257], [2.007, 2.007, -4.257], [2.007, 6.021, -4.257], [6.021, 4.014, -2.838], [6.021, 0.0, -2.838], [2.007, 4.014, -2.838], [2.007, 0.0, -2.838], [0.0, 0.0, -1.419], [0.0, 4.014, -1.419], [4.014, 0.0, -1.419], [4.014, 4.014, -1.419], [0.0, 2.007, 0.0], [0.0, 6.021, 0.0], [4.014, 2.007, 0.0], [4.014, 6.021, 0.0], [2.007, 6.021, 1.419], [2.007, 2.007, 1.419], [6.021, 6.021, 1.419], [6.021, 2.007, 1.419], [2.007, 0.0, 2.838], [2.007, 4.014, 2.838], [6.021, 0.0, 2.838], [6.021, 4.014, 2.838], [4.014, 4.014, 4.257], [4.014, 0.0, 4.257], [8.028, 4.014, 4.257], [8.028, 0.0, 4.257], [4.019, 6.013, 5.664], [4.014, 2.013, 5.68], [8.008, 6.017, 5.664], [8.025, 2.009, 5.665], [1.999, 6.013, 7.074], [1.995, 2.008, 7.112], [6.03, 2.024, 7.116], [6.012, 5.993, 7.125], [6.005, -0.001, 8.487], [2.0, 8.005, 8.482], [1.976, 4.029, 8.506], [6.042, 4.003, 8.58], [8.007, -0.036, 9.91], [4.01, 0.024, 9.932], [3.974, 4.008, 9.948], [0.036, 4.03, 10.055], [4.074, 6.032, 11.309], [8.016, 1.92, 11.344], [3.931, 2.015, 11.355], [7.985, 6.089, 11.473], [1.945, 1.543, 12.721], [2.106, 6.278, 12.744], [5.904, 5.913, 13.072], [2.399, 7.958, 13.506], [4.826, 4.478, 13.819], [1.714, 2.714, 14.08], [5.334, 7.222, 14.127], [7.257, 5.24, 14.197], [2.206, 5.133, 14.118], [7.053, 2.572, 14.278], [3.937, 0.153, 14.476], [3.498, 3.702, 14.473], [0.1, 3.756, 14.49], [4.045, 1.924, 14.671], [3.648, 7.763, 16.192], [3.594, 4.013, 16.183], [0.235, 3.828, 16.22], [5.847, 5.972, 16.306], [5.963, 1.806, 16.387], [7.951, 7.957, 16.379], [1.835, 5.965, 16.452], [1.861, 1.735, 16.514], [3.862, 7.875, 18.191], [3.845, 3.91, 18.21], [7.886, 7.816, 18.125], [7.901, 3.864, 18.252], [3.868, 5.856, 18.192], [3.866, 1.854, 18.104], [7.871, 5.855, 18.117], [7.885, 1.934, 18.212], [1.851, 7.86, 18.261], [1.882, 3.877, 18.312], [5.817, 7.864, 18.072], [5.88, 3.872, 17.993], [3.896, 7.886, 20.002], [3.971, 3.858, 20.031], [7.8, 7.839, 20.004], [7.782, 3.933, 20.042], [1.85, 5.892, 20.09], [1.852, 1.853, 20.074], [5.871, 5.905, 20.052], [5.88, 1.836, 20.009], [3.84, 7.894, 21.872], [3.89, 3.879, 21.879], [7.898, 7.894, 21.864], [7.858, 3.892, 21.911], [3.846, 5.87, 21.932], [3.865, 1.869, 21.897], [7.89, 5.882, 21.975], [7.868, 1.863, 21.862], [1.845, 7.898, 21.844], [1.856, 3.871, 21.889], [5.849, 7.876, 21.932], [5.876, 3.901, 21.989], [3.756, 7.922, 23.769], [3.844, 3.812, 23.855], [7.936, 7.96, 23.744], [7.93, 3.776, 23.854], [1.85, 5.755, 23.765], [1.842, 1.935, 23.726], [5.844, 5.947, 23.746], [5.852, 1.84, 23.595]]}}], "notes_on_the_results": {"notes": ["in 2 of its 3 cells the two crystals have mixed, so the interface isn't abrupt: the barrier there is that of the mixed layer found, and not of the contact's own crystal and face, and the interface energy includes the heat of that reaction, as far as this thin cell and short search let it go", "the search could add or remove atoms at the chemical potentials given, as if from a reservoir, and the interface energy includes what that gained; had the two crystals been their only source, with pure elements left over, the same cells would give 2.32 J/m², or less if those elements reacted in turn"]}, "run_times": ["structure search with the learned potential PET-MAD, 7 runs (148 to 216 atoms): 661 to 1,295 s each on 16 vCPUs (AMD EPYC).", "r²SCAN relaxation in our DFT code, 3 runs (152 to 188 atoms): 254 to 430 s each on 16 vCPUs (AMD EPYC, Intel Xeon).", "r²SCAN single point in our DFT code (161 atoms): 497 s on 16 vCPUs (AMD EPYC).", "r²SCAN single point in our DFT code, 2 runs (152 to 188 atoms): 212 to 246 s each on 16 vCPUs (AMD EPYC, Intel Xeon)."]}